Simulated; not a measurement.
{"formula": "Cs2CuNbSe4", "space_group": "Fddd", "property": "band gap under pressure", "method": {"name": "r²SCAN+rVV10, from cells of slightly less and more volume with the shape and atoms relaxed, at 0 K", "program": "dft", "known_error": "In our tests of r²SCAN on nine mostly stiff crystals without moments, the gap's dE/d ln V was on average 1.0 eV from the measured one and its dE/dP 7 meV per GPa, though a soft crystal's error per GPa can be many times that."}, "notes": ["The remaining notes are on the crystal's structure and ground state.", "r²SCAN+rVV10 puts Cu's and Ag's filled d levels too high, so such a compound's gap is typically 0.6 to 1.1 eV too narrow, and can close."], "caution": "Some of these results are doubtful; see the notes after them.", "values": {"gap_slope_with_pressure_meV_per_GPa": 1.4, "gap_slope_with_log_volume_eV": -0.02, "least_direct_gap_slope_with_log_volume_eV": -0.46, "hydrostatic_bulk_modulus_GPa": 18.2}, "structure": {"origin_choice": 2, "cell": {"a": 5.773, "b": 14.454, "c": 25.259}, "sites": [["Cs", "16g", 0.125, 0.125, 0.4461], ["Cu", "8a", 0.125, 0.125, 0.125], ["Nb", "8b", 0.125, 0.125, 0.625], ["Se", "32h", 0.1219, 0.2796, 0.9295]], "relaxed_in": "r²SCAN+rVV10", "starting_structure": "a measured one from the Crystallography Open Database"}, "ground_state": {"method": "r²SCAN+rVV10", "program": "dft", "energy_above_hull_meV_per_atom": 0, "band_gap_eV": 1.87, "magnetic_order": "none"}, "notes_on_the_results": {"notes": ["With 2% less and more volume (steps of 0.02 in ln V), and the shape and atoms relaxed, the pressure changes by +0.39 and −0.34 GPa, which is a bulk modulus of 18.2 GPa. Each 1% of volume changes a by 0.09%, b by 0.47% and c by 0.44%.", "The r²SCAN+rVV10 gap changes by 0 meV when squeezed and by −1 meV when stretched, so dE/d ln V is −0.02 eV and dE/dP is 1.4 meV per GPa.", "The least direct gap changes by +9 meV when squeezed and by −9 meV when stretched, so its dE/d ln V is −0.46 eV and its dE/dP is 25.2 meV per GPa.", "A slope of under 1 eV in the volume is within the method's error, so even its sign is unsure."]}, "run_times": {"this_property": ["r²SCAN+rVV10 relaxation in a fixed cell, 8 runs (16 atoms, 80 k-points): from 16 s (1 step) to 29 s (4 steps) on 16 vCPUs (AMD EPYC), summing to 3.2 min.", "r²SCAN+rVV10 single point with band energies, 3 runs (16 atoms, 20 k-points, bands at 17 k-points): 9 to 10 s each on 16 vCPUs (AMD EPYC), summing to 29 s.", "Together these used 59 vCPU-minutes."]}}